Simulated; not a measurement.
{"fragment": "Al(C2H5)3Br", "formula": "AlC6H15Br", "face": "γ-TiAl(110)", "about": "Part of a network of reactions for the thermal atomic layer deposition of TiAl on itself. The slab was cut from the crystal at rev-vdW-DF2's lattice (a = 2.808, c = 4.064 Å), and is 8.4 Å thick, with its lowest 57% of atoms held and Al outermost. Its indices are those of the usual four-atom cell, whose a is √2 times that one. In rev-vdW-DF2 it had the lowest surface energy, by only 1 to 3%, of 8 endings of 5 low-index faces that aren't polar, each in its smallest cell, at chemical potentials midway between those of the film's equilibria with its two neighbouring solids. In rev-vdW-DF2's tests of this slab with Cl, CO and an adatom, a finer k-mesh than the energies' moved an energy of adsorption by up to 0.02 eV (1.3%), a wider cell (where the site was the same) by 0.02 eV (1.4%), and more held layers by 0.09 eV (6.0%), where the percentages are of those energies' mean size. The film is taken to be this form of the crystal, though it may grow in another, or be amorphous. The clean slab has no moment in rev-vdW-DF2, but r²SCAN+rVV10 has a magnetic state that is 5 meV an atom lower, which isn't used.", "method": "Plane-wave PAW DFT. rev-vdW-DF2 made the structures and vibrations, from starts that learned potentials proposed, and r²SCAN+rVV10, optB88-vdW and RPBE are single points on those structures. optB88-vdW is close kin to rev-vdW-DF2, so their agreement shows little, and RPBE has no dispersion, so it binds large fragments too weakly. A star marks what is adsorbed. Each fragment is alone in its cell on a clean face, where a film that grows is crowded and rough. Energies are electronic, with no zero-point energy unless they say so. The slab is Al48Ti36, with its lowest 48 atoms held, in a cell of 1.37 nm² by 30 Å, with a dipole correction. Its k-mesh is 2×2 shifted for structures and 3×3 for energies, which are extrapolated from a Gaussian smearing of 0.2 eV. Each energy had a search for lower electronic states. rev-vdW-DF2's also tested for a magnet, and the other methods have spin only where it found one. Free molecules and solids were relaxed in rev-vdW-DF2 too, in cells and meshes of their own, and each method has one cutoff for them and the slab. Atoms count as bonded within 1.22 times the sum of their covalent radii plus 0.1 Å, and hollows of different stacking aren't told apart. Wavenumbers are with the slab held still, so by the reduced mass the stretch of a bond to one of its atoms is too low, by up to about half where that atom is much the lighter.", "search": "The learned potential PET-MAD relaxed 112 starts, which were made by docking it at random sites. It then tried 96 changes to the lowest. Another learned potential relaxed 144 more starts. DFT relaxed 5 of the proposed structures.", "known_errors": ["Against 9 binding energies of H, O and small molecules on Ru, Rh and Ir, derived from measurements, the mean absolute error was 0.33 eV (29% of the mean size) in rev-vdW-DF2, 0.49 (43%) in r²SCAN+rVV10, 0.33 (29%) in optB88-vdW and 0.29 (25%) in RPBE. In rev-vdW-DF2, all of them were too strong. RPBE's error is mostly that of NH₃ and two alkanes, which it binds too weakly or not at all. In rev-vdW-DF2, 7 differences between them of over 0.2 eV (0.61 on average) were 25% off, and 100% had the right sign. So rev-vdW-DF2 missed our pass mark (0.2 eV and 25%, with differences under 50% off and 85% right in sign). Trends between faces are barely tested. No measured case had a halogen, a precursor or a large ligand, or was on Mo or a compound.", "In all 26 whole reactions that were checked against tabulated enthalpies (of metal halides, carbonyls and RuO₄), all four methods put the way from the gaseous precursor to the film too far uphill, by a mean 1.6 to 1.9 eV a molecule (47% to 57% of the mean size). Their spread doesn't show this error, and how it's shared among the steps is unknown.", "A random 75 early fragments were searched again, about three times as hard and from another seed. In rev-vdW-DF2 that found a state over 0.1 eV lower (3% of a mean formation energy) in 6 of them, by at most 0.8 eV. The larger ones among them had had about 50 to 65 starts on PET-MAD, where later ones have 112."], "first_starts_that_became_something_else_on_PET-MAD": {"Al(C2H5)2* + C2H5* + Br*": 27, "Al(C2H5)3* + Br*": 6, "Al(C2H5)* + 2 C2H5* + Br*": 4, "Al(C2H5)Br* + 2 C2H5*": 1}, "formation_energy_eV": {"reaction": "Al(solid) + HBr(g) + 6 CH4(g) → Al(C2H5)3Br* + 5 H2(g)", "rev-vdW-DF2": 1.93, "r²SCAN+rVV10": 2.3, "optB88-vdW": 1.52, "RPBE": 3.7, "range": "2.18 eV, 92% of their mean size (0.78 eV without RPBE)", "signs": "agree"}, "in_rev-vdW-DF2": {"bonded": "Br to 1 Al; C to 1 Al", "bonds_to_the_slab_Å": {"Br2–Al(s)": [2.53], "C17–Al(s)": [2.53]}, "own_bonds_Å": {"Al1–Br2": 2.57, "Al1–C3": 1.98, "C3–C6": 1.54, "Al1–C10": 1.98, "C10–C13": 1.54, "Al1–C17": 2.03, "C17–C20": 1.52}, "bader_charge_e": -0.9, "bader_charges_e": {"Al1": 2.25, "Br2": -0.82, "C3": -0.64, "C6": 0.03, "C10": -0.64, "C13": 0.03, "C17": -0.67, "C20": 0.03}, "work_function_eV": {"clean": 4.29, "with_it": 4.65}, "largest_move_of_a_slab_atom_Å": 0.18, "poses_and_their_eV_above_it_on_the_structures_mesh": [["Br to 1 Al; C to 1 Al", 0.0], ["Br to 1 Al", 0.05], ["Br to 1 Al; C to 1 Al", 0.07], ["Br to 1 Al", 0.08]], "structure_Å": "Al1 0.00 0.00 4.14; Br2 -0.09 -2.10 2.66; C3 1.80 -0.14 4.96; H4 1.91 0.66 5.71; H5 1.87 -1.08 5.54; C6 2.95 -0.06 3.95; H7 2.95 0.90 3.40; H8 2.88 -0.86 3.19; H9 3.94 -0.16 4.42; C10 -1.74 -0.09 5.07; H11 -1.78 0.70 5.85; H12 -1.82 -1.04 5.63; C13 -2.95 0.06 4.13; H14 -3.92 -0.02 4.66; H15 -2.95 1.04 3.62; H16 -2.95 -0.71 3.35; C17 -0.03 1.37 2.63; H18 -0.97 1.10 2.11; H19 0.88 1.08 2.06; C20 0.00 2.81 3.13; H21 0.92 3.01 3.70; H22 -0.86 3.02 3.78; H23 -0.03 3.58 2.32; Al(s) -0.09 -1.61 0.18; Al(s) -0.08 1.25 0.10"}, "run_times": ["a search for a fragment's poses with the learned potential PET-MAD (107 atoms): 1,187 s on 16 vCPUs (AMD EPYC).", "relaxations with a learned potential, and not DFT (107 atoms): 40 s on one shared H100.", "rev-vdW-DF2 relaxation of a slab, 6 runs (84 to 107 atoms): 24 to 1,339 s each on 16 vCPUs (AMD EPYC, Intel Xeon).", "rev-vdW-DF2 single point on a slab, with a search for lower electronic states, 4 runs (84 to 107 atoms): 24 to 1,165 s each on 16 vCPUs (AMD EPYC, Intel Xeon).", "r²SCAN+rVV10 single point on a slab, with a search for lower electronic states, 2 runs (84 to 107 atoms): 224 to 670 s each on 16 vCPUs (AMD EPYC, Intel Xeon).", "optB88-vdW single point on a slab, with a search for lower electronic states, 2 runs (84 to 107 atoms): 51 to 86 s each on 16 vCPUs (AMD EPYC, Intel Xeon).", "RPBE single point on a slab, with a search for lower electronic states, 2 runs (84 to 107 atoms): 117 to 134 s each on 16 vCPUs (Intel Xeon).", "rev-vdW-DF2 force constants of an adsorbate by finite differences in the DFT code, 4 runs (107 atoms): 642 to 1,003 s each on 16 vCPUs (AMD EPYC, Intel Xeon)."]}